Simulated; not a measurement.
{"formula": "BaCr2S4", "space_group": "Pmmn", "property": "electronic permittivity and Born charges", "method": {"name": "HSE06 perturbation theory, with the ions held, on the structure from r²SCAN, in its magnetic order", "program": "dft", "known_error": "In our tests of HSE06 on 15 magnetic insulators, beside four in which it gave no value or didn't finish, the electronic permittivity was typically 6% from the measured one, and no crystal's mean error was much over 10%, except in two compounds of Eu, whose values were 20 and 51% too high."}, "notes": ["The indices and the reflectance, at normal incidence, hold well below the gap and above the vibrations, and the polarisability is by Clausius and Mossotti's relation. A single permittivity is a mean over directions, and the single index and the reflectance follow from the mean electronic permittivity. The principal indices are listed lowest first, and the birefringence is their spread.", "Tensors have x along a and y in the plane of a and b, and a Born tensor is that of the atom at its site's listed position, with a row for each direction of the field. An element's sites are numbered in the structure's order.", "The structure's stability wasn't tested in HSE06.", "The remaining notes are on the crystal's structure and ground state.", "r²SCAN can choose the wrong magnetic order, or give one to a crystal that really has none."], "caution": "Some of these results are doubtful; see the notes after them.", "structure": {"origin_choice": 2, "cell": {"a": 7.128, "b": 14.455, "c": 6.19}, "sites": [["Ba", "2a", 0.25, 0.25, 0.1391], ["Ba", "2b", 0.25, 0.75, 0.4689], ["Cr", "4c", 0, 0, 0], ["Cr", "4e", 0.25, 0.0019, 0.4971], ["S", "4e", 0.25, 0.0891, 0.826], ["S", "4e", 0.25, 0.5875, 0.1615], ["S", "8g", 0.001, 0.5905, 0.6662]], "relaxed_in": "r²SCAN", "starting_structure": "a guess, made by putting other elements into another crystal's structure, and relaxing or resizing it with learned potentials"}, "values": {"electronic_permittivity": 6.24, "refractive_index": 2.5, "principal_refractive_indices": [2.256, 2.605, 2.619], "birefringence": 0.363, "reflectance_below_the_gap": 0.184, "electronic_polarisability_Å3_per_formula_unit": 24.2, "electronic_permittivity_tensor": [[6.78, 0, 0], [0, 5.09, 0], [0, 0, 6.86]], "born_charges_e": [{"site": "Ba1", "mean": 2.96, "tensor": [[1.97, 0, 0], [0, 4.79, 0], [0, 0, 2.13]]}, {"site": "Ba2", "mean": 2.89, "tensor": [[1.92, 0, 0], [0, 4.79, 0], [0, 0, 1.97]]}, {"site": "Cr1", "mean": 2.29, "tensor": [[3.08, -0.03, -0.02], [-0.04, 0.79, 0.13], [0.2, -0.01, 3.01]]}, {"site": "Cr2", "mean": 2.38, "tensor": [[3.05, 0, 0], [0, 0.92, -0.13], [0, -0.01, 3.16]]}, {"site": "S1", "mean": -1.9, "tensor": [[-1.97, 0, 0], [0, -1.48, -0.38], [0, -0.31, -2.24]]}, {"site": "S2", "mean": -1.86, "tensor": [[-1.93, 0, 0], [0, -1.47, -0.28], [0, -0.24, -2.16]]}, {"site": "S3", "mean": -1.92, "tensor": [[-2.08, 0.03, 0.23], [0.02, -1.77, -0.04], [0.19, -0.04, -1.91]]}]}, "ground_state": {"method": "r²SCAN", "program": "dft", "energy_above_hull_meV_per_atom": 0, "magnetic_order": "antiferromagnetic", "kind_of_order_is_decided_in_this_method": false}, "notes_on_the_results": {"notes": ["Those differ slightly, which adds to the error of any difference between the runs, and can by itself fail a check.", "The field's k-mesh was a little too coarse. So HSE06's response is corrected by half of the change that PBEsol+U shows from that mesh to a converged one, since HSE06's electronic permittivity changed by about that share in our tests. Uncorrected, the mean electronic permittivity is 6.08.", "The remaining notes are on the crystal's structure and ground state.", "The magnetic order is undecided, since the lowest states are too close to rank with confidence.", "The gap depends on the order: in r²SCAN and on the same k-points, another state, with a net moment of 6.0 μB per formula unit, has a gap that is 0.25 eV narrower.", "Without a U, the gap in r²SCAN of a compound with moments on an open d shell can be several times too narrow."]}, "run_times": {"this_property": ["HSE06 single point (28 atoms, 8 k-points, spin-polarised): 1.8 min on 16 vCPUs (Intel Xeon).", "HSE06 DFPT permittivity and Born charges with their ground state (28 atoms, 8 k-points, spin-polarised): 56 min on 32 vCPUs (Intel Xeon).", "PBEsol+U single point (28 atoms, 18 k-points, spin-polarised): 26 s on 4 vCPUs (AMD EPYC).", "PBEsol+U single point (28 atoms, 64 k-points, spin-polarised): 33 s on 16 vCPUs (Intel Xeon).", "PBEsol+U single point with band energies, 4 runs (28 atoms, 64 k-points, spin-polarised): from 27 s (bands at 15 k-points) to 2.0 min (bands at 42 k-points) on 16 vCPUs, summing to 4.6 min.", "PBEsol+U DFPT permittivity and Born charges with their ground state (28 atoms, 8 k-points, spin-polarised): 4.3 min on 16 vCPUs (Intel Xeon).", "PBEsol+U DFPT permittivity and Born charges with their ground state (28 atoms, 48 k-points, further k-points of its own for the field's response, spin-polarised): 4.2 min on 16 vCPUs (Intel Xeon).", "Together these used 34 vCPU-hours."]}}